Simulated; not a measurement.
{"formula": "Y2FeZnC", "space_group": "P4/mmm", "property": "magnetic ground state among collinear orders", "method": {"name": "r²SCAN", "program": "dft", "known_error": "On metals of V to Ni other than oxides and halides in our tests, it told rightly whether a magnet has a net moment or is an antiferromagnet in 82 of 96, made strong magnets' net moments 14% too large on average, and gave moments to 13 of 22 that have no magnetic order. Its competing phases and elements may have used any of our builds. Put on one zero, their energies agreed within 0.13 meV per atom in nine of ten, but about one magnetic run in fifty ended in another state."}, "notes": ["The moments are spins alone, and a site's is that within a sphere whose radius is about 0.4 of its atom's shortest bond.", "Plain r²SCAN's moments in the antiferromagnetic metals that we tested were about right where the measured ones are large, but 1 to 2 μB too high where those are about 2 μB or less. Plain r²SCAN also gives moments, small or large, to many metals that have no magnetic order."], "caution": "Some of these results are doubtful; see the notes after them.", "values": {"magnetic_order": "antiferromagnetic", "kind_of_order_is_decided_in_this_method": true, "net_moment_μB_per_formula_unit": 0.0, "site_moments_μB": {"Fe": [1.91, -1.91], "Zn": [0.05, -0.05]}, "list_of_orders": [{"order": "the ground state's order (spins opposed in all of the Fe–Fe pairs at 3.72 Å and none at 4.97 Å)", "energy_meV_per_magnetic_atom": -200}, {"order": "spins opposed in all of the Fe–Fe pairs at 3.72 Å and half at 4.97 Å", "energy_meV_per_magnetic_atom": -179}, {"order": "spins opposed in all of the Fe–Fe pairs at 3.72 Å and all at 4.97 Å", "energy_meV_per_magnetic_atom": -179}, {"order": "spins opposed in half of the Fe–Fe pairs at 3.72 Å and none at 4.97 Å", "energy_meV_per_magnetic_atom": -104}, {"order": "parallel spins (1.2 μB on Fe)", "energy_meV_per_magnetic_atom": 0}]}, "structure": {"cell": {"a": 4.969, "c": 3.722}, "sites": [["Y", "2e", 0, 0.5, 0.5], ["Fe", "1a", 0, 0, 0], ["Zn", "1c", 0.5, 0.5, 0], ["C", "1b", 0, 0, 0.5]], "relaxed_in": "r²SCAN", "starting_structure": "a calculated one from the Alexandria database"}, "ground_state": {"method": "r²SCAN", "program": "dft", "energy_above_hull_meV_per_atom": 0}, "notes_on_the_results": {"notes": ["By their coarse meshes of k-points, the list's energies can be several meV off.", "Spins are opposed in all of the Fe–Fe pairs at 3.72 Å and in none at 4.97 Å. The spins form alternating (001) layers, 3.7 Å apart.", "This is the lowest state found from 23 collinear starts. The list's distances and energies, per Fe, are from rougher runs with fewer k-points, on one structure close to the final one. With the two compared states relaxed and with the full k-points, this state lies 180 meV per Fe below parallel spins. The list leaves out further states, from −8.7 up."]}}